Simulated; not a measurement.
{"formula": "Ag2Se", "space_group": "Cmcm", "property": "Bader charges", "method": {"name": "r²SCAN, with Bader's analysis of the density", "program": "our DFT code", "known_error": "In our tests on over 100 crystals, our DFT code's and VASP's mean charges of an element differed by 0.01 e in the median, and by about 0.3 e at most, in perchlorates, where our DFT code's match a calculation with all the electrons."}, "notes": ["Sites are numbered by element in the order of the structure's list, and are given only where an element's atoms differ by 0.05 e or more.", "A Bader charge is not an oxidation state: in a salt it's usually smaller, and in an alloy it also counts how the atoms share the space.", "Our own script averages the atoms' charges, and gives any maximum of the density on a bond between two like atoms of a non-metal or metalloid to those atoms.", "Electrons between the atoms, as in an electride, count as an atom's unless the density has a maximum there.", "The remaining notes are on the crystal's structure and ground state.", "r²SCAN puts Cu's and Ag's filled d levels too high, so such a compound's gap is typically 0.6 to 1.1 eV too narrow, and can close."], "values": {"mean_charges_e": {"Ag": 0.3, "Se": -0.6}, "charges_of_unlike_sites_e": {"Ag1": 0.35, "Ag2": 0.25}, "mean_basin_volumes_Å3": {"Ag": 17.5, "Se": 22.7}}, "structure": {"cell": {"a": 3.977, "b": 13.647, "c": 4.254}, "sites": [["Ag", "4c", 0, 0.0747, 0.25], ["Ag", "4c", 0, 0.7417, 0.25], ["Se", "4c", 0, 0.3913, 0.25]], "relaxed_in": "r²SCAN", "starting_structure": "a calculated one from the Materials Cloud three-dimensional crystals database, as copied in the data set Massive Atomic Diversity"}, "ground_state": {"method": "r²SCAN", "program": "our DFT code", "energy_above_hull_meV_per_atom": 51, "magnetic_order": "none"}, "notes_on_the_results": {"notes": ["The remaining notes are on the crystal's structure and ground state.", "The crystal lies 51 meV per atom above another structure of this formula, a measured one (COD 2230972) in space group P2_12_12_1."]}, "run_times": {"this_property": ["Our DFT code, r²SCAN single point with Bader charges (6 atoms, 800 k-points): 21 s on 4 vCPUs (AMD EPYC)."]}}